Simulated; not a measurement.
{"property": "core-level binding energies and their shifts (XPS)", "surface": "bare β-Si₃N₄(0001)", "species": "TaCl5 (tantalum pentachloride), adsorbed whole. Its Ta is bonded to 1 N of the surface; 3 of its Cl are each bonded to 1 Si of the surface.", "structure_from": "r²SCAN+rVV10 in our DFT code relaxed it, after a search with a learned potential. It's the lowest structure found in which the adsorbate stays whole, and its reactions, which may lead lower, weren't searched for. In that functional it lies at -4.55 eV from the clean slab and the free adsorbate.", "series": ["Core levels after adsorption of compounds of Ta on bare β-Si₃N₄(0001), changing the ligands", "Core levels after adsorption of the compounds MCl5 on bare β-Si₃N₄(0001), changing the central atom M", "Core levels after adsorption of TaCl5 on β-Si₃N₄(0001), changing how the surface is ended"], "slab": "The slab was cut from the bulk crystal, with five atomic planes. Its lowest layers are held at the bulk's places, and their cut bonds are capped with H. Its top was annealed with the learned potential PET-MAD-S 1.6, and r²SCAN+rVV10 then chose among several forms. Here its cell has 45 Si, 60 N, 18 H, Ta and 5 Cl in all, on 1.50 nm², which makes 0.67 of the added species per nm². This is the cleaved face, whose threefold Si and twofold N atoms have states in the gap. The crystal's own narrow channels run straight through the slab, to its held back. The clean face is metastable, as a rearranged form of a slab of 123 atoms lies about 1.5 eV lower in r²SCAN+rVV10.", "definition": "A binding energy is the energy that takes one electron out of that atom's core shell, with the other electrons relaxed and the nuclei held, as in the main line of an X-ray photoelectron spectrum (XPS). It counts from the clean face's vacuum level, with the substrate's own lines held where they are on the clean face, as spectra are aligned in practice. A measured spectrum counts from the sample's Fermi level, and so lies several eV lower, so it's the distances between the lines here, the substrate's included, that compare with one. A shift is this line less the other, so that a positive one is a higher binding energy. Its initial-state part is the change in the depth of the shell's Kohn–Sham level without a hole, and its final-state part is the rest, which is negative where the hole is better screened. Satellites, multiplets and vibrations are left out.", "method": "Plane-wave PAW DFT in VASP 6.6.1, in r²SCAN, HSE06 and PBEsol, all on that one structure, with a cutoff of 450 eV, real-space projectors, Gaussian smearing of 0.05 eV, the Γ point, and the Coulomb kernel cut off across the vacuum. The PAW files are Si_GW, N_GW, H, Ta_pv and Cl_GW. Each energy is the difference of two self-consistent total energies, with and without the hole (ΔSCF). The hole is spherical and has no spin, and the rest of the core is frozen. The runs have no spin. The electron leaves the slab. Our own classical correction turns the thin slab, with a hole in every cell, into a thick solid with one hole. It treats the hole as a charge in a layered dielectric (after Komsa and Pasquarello, Phys. Rev. Lett. 110, 095505, 2013), whose permittivity is the slab's own answer to a field in r²SCAN. With a hole the bands' fillings are held, with few or no empty bands, so VASP's warnings of too few bands and of their order are expected. The energy is minimised until a step gains under 3 meV, or for at most 16 steps (twice, if those still gain over 30), in PBEsol from the ground state's orbitals, and then in each other functional from the last one's. That aims at the state which grows out of the ground state, though where the hole pulls an empty level down, electrons can drift into it. Charges are Bader's, from critic2, and count the hole's own. They're only a rough guide to a shift, since a hole makes its atom's basin swell, and the border between two atoms of one element moves easily. So a species' gain of Bader electrons overstates what the hole draws from the slab, most of all where its atom is bonded to the surface. A bond here is a distance within about 0.4 Å of the sum of two covalent radii.", "scale": "The calculation gives only differences, so each functional is made to match one measured line of each element, which no shift depends on: Ta 4f7/2 at 21.6 eV from the Fermi level in tantalum (as given by the X-Ray Data Booklet), with HSE06 made to match r²SCAN on TaCl5 gas instead; Cl 2p3/2 at 207.39 eV in HCl gas (as given by Beach, 1985); Si 2p3/2 at 107.1 eV in SiH4 gas (our estimate from the 107.3 eV that Ozaki et al., 2016 give for Si 2p, which we take for the doublet's centre); N 1s at 405.52 eV in NH3 gas (as given by Jana and Herbert, 2023). ", "known_errors": "Our lab check was on OH, water and small molecules on oxides, half of them on TiO₂. r²SCAN missed 14 measured shifts between two lines of one element in one sample by 0.30 eV on average, or 11% of their mean size (HSE06 by 0.31 eV and PBEsol by 0.29 eV), and by 1.1 at most, and had the right sign in 14 of the 14 of 0.2 eV or more. It missed 4 distances between lines of unlike elements by 0.34 eV on average, or 0.16% (HSE06 by 0.26 eV and PBEsol by 0.53 eV), and by 0.5 at most. That met our own marks. It had no case like this one, with such a species on this sort of substrate, so these values' errors may be larger. A transition metal's own line in a compound is less sure: r²SCAN missed 6 measured shifts of Ti, Cr, Fe and Co between gases by 0.45 eV on average, or 18% (HSE06 by 0.30 eV). The scale of Ta is set in a metallic crystal, and carries over to other materials less well. On such scales r²SCAN's binding energies of gases were off from measurements by -0.1 to +0.1 eV for Sn, -1.2 to -0.3 eV for Ti, -1.1 to -0.3 eV for Cr, +0.3 to +0.4 eV for Fe and +0.2 to +0.9 eV for Co (at most 0.3%), and no other element was tested. A distance between such a line and another element's has that error too, and shifts between like compounds should be surer. On the molecules by which we chose the PAW files, r²SCAN's shifts differed on average from those of all-electron PySCF, whose whole core relaxes, by 0.19 eV for Ta (6%; 3 molecules; 0.07 eV in the final-state part alone), 0.09 eV for Cl (3%; 7 molecules; 0.03 eV in the final-state part alone), 0.18 eV for Si (7%; 6 molecules; 0.11 eV in the final-state part alone) and 0.04 eV for N (1%; 8 molecules; 0.02 eV in the final-state part alone). In tests on a few insulators and semiconductors, a line moved by 0.03 eV on average and 0.16 at most with the holes twice as far apart, at the same coverage (21 holes, in PBEsol); by 0.03 eV on average and 0.10 at most with a thicker slab (9 holes, in PBEsol); by 0.01 eV on average and 0.08 at most with a finer k-mesh (15 holes, in PBEsol); by 0.03 eV on average and 0.13 at most with a cutoff of 600 eV and exact projectors (9 holes, in r²SCAN). Between our thin slabs of one compound, the distance of the substrate's own lines from each other varies by up to about 0.4 eV (0.7 in SrTiO₃). No shift of a surface species from a free molecule was checked against measurements, and such a one also has the error of the face's vacuum level. The lines are for this coverage, and include the field of the species in the other cells. In three PBEsol tests outside metals, a quarter of the coverage moved a line by 0.14 to 0.37 eV, or 14 to 27% of the species' change to the vacuum level. A line also depends on its structure: bonds 0.02 Å shorter moved one molecule's Hf 4f by 0.22 eV.", "doubts_on_the_structure": ["It counts as whole, but has 1 Ta–Cl bond stretched by over 18%, and so has gone part of the way to a reaction."], "substrate": {"about": "Its own lines are of a hole on one atom near the clean slab's middle, which is only 3 Å under its outermost atoms, moved by their initial-state shifts to the mean of that element's atoms there.", "binding_energy_eV": {"Si 2p3/2": {"r²SCAN": 106.81, "HSE06": 106.81, "PBEsol": 106.73}, "N 1s": {"r²SCAN": 402.64, "HSE06": 402.66, "PBEsol": 402.81}}, "standard_deviation_of_those_atoms'_levels_in_r²SCAN_eV": {"Si": 0.15, "N": 0.25}, "electronic_permittivity_in_the_slab's_middle_in_r²SCAN": 4.3, "change_of_the_vacuum_level_from_the_clean_face's_in_r²SCAN_eV": -0.45}, "lines": [{"line": "Ta 4f7/2", "atom": "Ta1", "which_is": "Ta in TaCl5, bonded to 5 Cl, and to N of the surface", "atoms_like_it_with_itself": 1, "bond_lengths_ang": {"Cl": [2.22, 2.3, 2.42, 2.45, 2.85], "surface N": [1.96]}, "height_over_the_clean_face's_outermost_heavy_atom_ang": 1.6, "rerun": "So r²SCAN and HSE06 were run again from r²SCAN's own ground state, which stops sooner, with less of that transfer, and those are the values here. Where a transfer is real, the first value may be the better one. PBEsol's correction for the images takes the new dipole too. At first r²SCAN gave 31.94 eV.", "doubt": "Its energy was slow to settle, probably as electrons drifted into a level that the hole pulls down. So every functional's value may include some or all of that transfer, and a measured line may be split, or lie higher. ", "binding_energy_eV": {"r²SCAN": 32.26, "HSE06": 32.4, "PBEsol": 31.6}, "shifts": [{"from": "free TaCl5's Ta bonded to 5 Cl", "eV": {"r²SCAN": -1.58, "HSE06": -1.45, "PBEsol": -1.65}, "initial-state_part_in_r²SCAN_eV": 0.53, "final-state_part_in_r²SCAN_eV": -2.11}], "in_r²SCAN": {"bader_charge_without_and_with_the_hole_e": [2.48, 2.08], "species'_gain_of_bader_electrons_with_the_hole": 0.86, "correction_for_the_hole's_images_already_included_eV": 1.92}}, {"line": "Cl 2p3/2", "atom": "Cl2", "which_is": "Cl in TaCl5, bonded to Ta, and to Si of the surface", "atoms_like_it_with_itself": 1, "bond_lengths_ang": {"Ta": [2.85], "surface Si": [2.08]}, "height_over_the_clean_face's_outermost_heavy_atom_ang": 1.6, "binding_energy_eV": {"r²SCAN": 205.87, "HSE06": 205.92, "PBEsol": 205.83}, "shifts": [{"from": "free TaCl5's Cl bonded to Ta (the mean of 5 such atoms, at 205.97 eV in r²SCAN, which lie from 205.54 to 206.26)", "eV": {"r²SCAN": -0.1, "HSE06": -0.08, "PBEsol": -0.14}, "initial-state_part_in_r²SCAN_eV": 0.92, "final-state_part_in_r²SCAN_eV": -1.02}], "in_r²SCAN": {"bader_charge_without_and_with_the_hole_e": [-0.7, -0.01], "species'_gain_of_bader_electrons_with_the_hole": 0.22, "correction_for_the_hole's_images_already_included_eV": 2.07}}, {"line": "Cl 2p3/2", "atom": "Cl3", "which_is": "Cl in TaCl5, bonded to Ta, and to Si of the surface", "atoms_like_it_with_itself": 2, "bond_lengths_ang": {"Ta": [2.45], "surface Si": [2.24]}, "height_over_the_clean_face's_outermost_heavy_atom_ang": 1.6, "binding_energy_eV": {"r²SCAN": 206.02, "HSE06": 206.1, "PBEsol": 205.96}, "shifts": [{"from": "free TaCl5's Cl bonded to Ta (the mean of 5 such atoms, at 205.97 eV in r²SCAN, which lie from 205.54 to 206.26)", "eV": {"r²SCAN": 0.05, "HSE06": 0.1, "PBEsol": -0.01}, "initial-state_part_in_r²SCAN_eV": 1.28, "final-state_part_in_r²SCAN_eV": -1.23}], "in_r²SCAN": {"bader_charge_without_and_with_the_hole_e": [-0.64, -0.01], "species'_gain_of_bader_electrons_with_the_hole": 0.29, "range_of_the_like_atoms'_initial-state_shifts_from_this_one_eV": [0.0, 0.2], "correction_for_the_hole's_images_already_included_eV": 2.06}}, {"line": "Cl 2p3/2", "atom": "Cl4", "which_is": "Cl in TaCl5, bonded to Ta", "atoms_like_it_with_itself": 1, "bond_lengths_ang": {"Ta": [2.3]}, "height_over_the_clean_face's_outermost_heavy_atom_ang": 3.9, "doubt": "Its energy was slow to settle, probably as electrons drifted into a level that the hole pulls down. So every functional's value may include some or all of that transfer, and a measured line may be split, or lie higher. ", "binding_energy_eV": {"r²SCAN": 205.05, "HSE06": 205.29, "PBEsol": 205.06}, "shifts": [{"from": "free TaCl5's Cl bonded to Ta (the mean of 5 such atoms, at 205.97 eV in r²SCAN, which lie from 205.54 to 206.26)", "eV": {"r²SCAN": -0.91, "HSE06": -0.71, "PBEsol": -0.9}, "initial-state_part_in_r²SCAN_eV": 0.54, "final-state_part_in_r²SCAN_eV": -1.45}], "in_r²SCAN": {"bader_charge_without_and_with_the_hole_e": [-0.51, 0.1], "species'_gain_of_bader_electrons_with_the_hole": 0.49, "correction_for_the_hole's_images_already_included_eV": 2.21}}, {"line": "Cl 2p3/2", "atom": "Cl5", "which_is": "Cl in TaCl5, bonded to Ta", "atoms_like_it_with_itself": 1, "bond_lengths_ang": {"Ta": [2.22]}, "height_over_the_clean_face's_outermost_heavy_atom_ang": 1.8, "rerun": "So r²SCAN and HSE06 were run again from r²SCAN's own ground state, which stops sooner, with less of that transfer, and those are the values here. Where a transfer is real, the first value may be the better one. PBEsol's correction for the images takes the new dipole too. At first r²SCAN gave 205.31 eV.", "doubt": "Its energy was slow to settle, probably as electrons drifted into a level that the hole pulls down. So every functional's value may include some or all of that transfer, and a measured line may be split, or lie higher. ", "binding_energy_eV": {"r²SCAN": 205.49, "HSE06": 205.59, "PBEsol": 205.41}, "shifts": [{"from": "free TaCl5's Cl bonded to Ta (the mean of 5 such atoms, at 205.97 eV in r²SCAN, which lie from 205.54 to 206.26)", "eV": {"r²SCAN": -0.48, "HSE06": -0.41, "PBEsol": -0.55}, "initial-state_part_in_r²SCAN_eV": 1.01, "final-state_part_in_r²SCAN_eV": -1.49}], "in_r²SCAN": {"bader_charge_without_and_with_the_hole_e": [-0.4, 0.12], "species'_gain_of_bader_electrons_with_the_hole": 0.34, "correction_for_the_hole's_images_already_included_eV": 2.08}}, {"line": "Si 2p3/2", "atom": "Si6", "which_is": "surface Si bonded to 3 N, and to Cl of the species", "atoms_like_it_with_itself": 2, "bond_lengths_ang": {"N": [1.61, 1.73, 1.75], "species Cl": [2.24]}, "height_over_the_clean_face's_outermost_heavy_atom_ang": -0.3, "binding_energy_eV": {"r²SCAN": 106.99, "HSE06": 107.08, "PBEsol": 106.89}, "shifts": [{"from": "the substrate's own line", "eV": {"r²SCAN": 0.19, "HSE06": 0.27, "PBEsol": 0.16}, "initial-state_part_in_r²SCAN_eV": 0.25, "final-state_part_in_r²SCAN_eV": -0.06}], "in_r²SCAN": {"bader_charge_without_and_with_the_hole_e": [3.0, 2.81], "range_of_the_like_atoms'_initial-state_shifts_from_this_one_eV": [0.0, 0.32], "correction_for_the_hole's_images_already_included_eV": 1.92}}, {"line": "Si 2p3/2", "atom": "Si7", "which_is": "surface Si bonded to 3 N, and to Cl of the species", "atoms_like_it_with_itself": 1, "bond_lengths_ang": {"N": [1.7, 1.73, 1.76], "species Cl": [2.08]}, "height_over_the_clean_face's_outermost_heavy_atom_ang": -0.3, "binding_energy_eV": {"r²SCAN": 108.08, "HSE06": 108.17, "PBEsol": 107.9}, "shifts": [{"from": "the substrate's own line", "eV": {"r²SCAN": 1.27, "HSE06": 1.36, "PBEsol": 1.17}, "initial-state_part_in_r²SCAN_eV": 1.39, "final-state_part_in_r²SCAN_eV": -0.12}], "in_r²SCAN": {"bader_charge_without_and_with_the_hole_e": [3.03, 2.83], "correction_for_the_hole's_images_already_included_eV": 1.95}}, {"line": "N 1s", "atom": "N8", "which_is": "surface N bonded to 2 Si, and to Ta of the species", "atoms_like_it_with_itself": 1, "bond_lengths_ang": {"Si": [1.76, 1.79], "species Ta": [1.96]}, "height_over_the_clean_face's_outermost_heavy_atom_ang": -0.2, "doubt": "Its energy was slow to settle, probably as electrons drifted into a level that the hole pulls down. So every functional's value may include some or all of that transfer, and a measured line may be split, or lie higher. ", "binding_energy_eV": {"r²SCAN": 403.51, "HSE06": 403.68, "PBEsol": 403.62}, "shifts": [{"from": "the substrate's own line", "eV": {"r²SCAN": 0.87, "HSE06": 1.02, "PBEsol": 0.8}, "initial-state_part_in_r²SCAN_eV": 1.42, "final-state_part_in_r²SCAN_eV": -0.55}], "in_r²SCAN": {"bader_charge_without_and_with_the_hole_e": [-1.93, -1.56], "correction_for_the_hole's_images_already_included_eV": 1.99}}], "agreement_of_the_functionals": {"shifts_whose_sign_they_agree_on": 6, "shifts_whose_sign_they_disagree_on": 0, "other_shifts_within_0.1_eV_of_zero_in_one_or_more": 2, "their_mean_span": "0.15 eV, or 22% of the shifts' mean size"}, "clean_face's_top_atoms'_binding_energies_in_r²SCAN_eV": ["N bonded to 3 Si, 0.0 Å deep: 404.16", "Si bonded to 3 N, 0.5 Å deep: 107.24", "N bonded to 2 Si, 0.2 Å deep: 401.74", "Si bonded to 4 N, 1.6 Å deep: 106.64", "N bonded to 3 Si, 1.7 Å deep: 402.12", "N bonded to 3 Si, 1.7 Å deep: 402.98"], "structure": {"about": "In Å, with z along the outward normal. The atoms with lines are numbered, and the rest of the species and the slab's nearest atoms follow.", "cell_ang": [[13.158, 0.0, 0.0], [-6.579, 11.395, 0.0], [0.0, 0.0, 22.0]], "atoms": ["Ta1 0.00 0.00 0.00", "Cl2 0.05 2.85 -0.03", "Cl3 -2.45 -0.18 -0.01", "Cl4 -0.09 0.60 2.22", "Cl5 0.03 -2.21 0.20", "Si6 -3.15 0.62 -1.99", "Si7 -0.62 2.31 -1.92", "N8 0.01 0.67 -1.84", "Cl 2.42 -0.01 0.08", "N -4.75 0.67 -1.88", "N -0.06 3.11 -3.31", "N -2.45 -0.23 -3.33", "N -2.33 2.15 -1.77", "Si 0.58 -0.14 -3.33", "Si 3.42 -0.14 -1.95", "N -0.10 -1.70 -3.29", "Si -5.64 0.75 -3.28", "Si -2.98 0.54 -4.81", "Si -3.13 3.60 -2.15", "N 2.31 -0.27 -3.29", "Si -0.55 2.33 -4.81", "N 0.16 0.74 -4.78", "N 1.90 -3.09 -1.90", "N 4.31 1.20 -1.89", "Si 0.96 4.55 -3.27", "N 4.32 -1.64 -1.67", "Si -1.84 -1.86 -3.28", "N -2.28 4.94 -1.88", "N 1.90 4.57 -1.88", "N -2.29 -2.69 -1.89", "N -4.70 0.70 -4.80", "N -2.27 2.14 -4.79", "N -4.25 3.49 -3.40"]}, "run_times": ["the ground state of a slab in VASP, in PBEsol and then r²SCAN and then HSE06, with its answer to a field (129 atoms): 1,007 s on 16 vCPUs (Intel Xeon).", "a core hole of a slab in VASP, in PBEsol and then r²SCAN and then HSE06, 8 runs (129 atoms): 830 to 1,601 s each on 16 vCPUs (AMD EPYC, Intel Xeon).", "a core hole of a slab in VASP, in r²SCAN and then HSE06, 2 runs (129 atoms): 862 to 1,226 s each on 16 vCPUs (Intel Xeon)."]}